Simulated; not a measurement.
{"formula": "La5In3Br", "space_group": "P6_3/mcm", "property": "optical response and colour of a metal", "method": {"name": "r²SCAN", "program": "dft", "known_error": "In our tests on 21 metals, its reflectance near 633 nm missed the measured one by 4 percentage points in the median, but by 19 to 28 in copper, TiN and AuAl₂, and in an earlier test by 38 in VN."}, "notes": ["The spectrum is that of independent particles, without local fields or spin–orbit coupling. The free electrons' damping isn't calculated, but taken as 0.1 eV. The transitions between bands are smeared by 0.1 eV, and their lifetimes, which would smooth peaks and dips, are left out.", "r²SCAN misplaces the f levels of La, so the transitions from or to them are unreliable."], "caution": "Some of these results are doubtful; see the notes after them.", "values": {"unscreened_plasma_energy_of_free_electrons_eV": null, "reflectance_percent": null, "colour_CIELAB": null}, "structure": {"cell": {"a": 9.797, "c": 7.008}, "sites": [["La", "4d", "1/3", "2/3", 0], ["La", "6g", 0.2671, 0, 0.25], ["In", "6g", 0.6106, 0, 0.25], ["Br", "2b", 0, 0, 0]], "relaxed_in": "r²SCAN", "starting_structure": "a measured one from the Crystallography Open Database"}, "ground_state": {"method": "r²SCAN", "program": "dft", "energy_above_hull_meV_per_atom": 0, "magnetic_order": "antiferromagnetic"}, "notes_on_the_results": {"notes": ["The DFT code's run for the spectrum lost most of the crystal's weak moments, so these figures aren't those of its magnetic state. They aren't given as values.", "The free electrons' plasma energy is 1.82 eV (1.5 across c and 2.3 along c). The plasmon is given for light polarised along c, where the crystal conducts best. That polarisation's ε₁ first rises through zero at 1.44 eV, but with an ε₂ of 16 that is too damped to count as a plasmon. The lowest zero that is sharp, or has little loss, is the plasmon at 10.28 eV.", "The transitions between bands give a mean ε₂ of 65 at 0.5 eV, 23 at 1 eV, 16 at 2 eV, 7.5 at 3 eV and 7.2 at 5 eV. For light polarised along c, their ε₂ is already over 1 at 0.3 eV, the lowest energy that is looked at, so no onset is given. A clear window, in which it stays under 1 just above the plasmon, is looked for only where the plasmon lies under 5 eV.", "At 633 nm (1.96 eV) the mean ε is −3.5 + 17i, so that −ε₁/ε₂ is 0.21, and a flat surface reflects 56%, as a mean over polarisations.", "It reflects 41% at 450 nm, 50% at 550 nm and 55% at 650 nm. In daylight that is a lightness L* of 77, with a* = 0 (red is positive and green negative) and b* = 10 (yellow is positive and blue negative), for a chroma of 10.", "An opaque piece absorbs 47% of sunlight (AM1.5G), and a free film 10 nm thick, with its ε averaged over directions, would pass 34% of daylight.", "A sphere of it in water, far smaller than the wavelength, has a cross-section for absorption, in μm² for each μm³, of 25 from 400 to 700 nm and 7.1 from 700 to 1350 nm, as means over photon energy. It has no strong, clear peak between 0.5 and 5 eV, but rises to 66 by 5 eV. The sphere's plasmon needs ε₁ near −3.5 and a small ε₂.", "From 800 to 2500 nm the transitions between bands give a mean ε₂ of 29. Within that range their ε₂ is 65 at 0.5 eV, 36 at 0.75 eV, 23 at 1 eV, 20 at 1.25 eV and 17 at 1.5 eV.", "From 3.43 eV to 3.76 eV, ε₁ is negative for one polarisation and positive for another, and that is the widest of several such stretches. But to count as hyperbolic it has to be larger in size than ε₂ in both, and no such range is 0.05 eV wide. Within that stretch it comes nearest at 3.66 eV, where ε is 1.0 + 9.0i across c and −0.91 + 8.2i along c.", "The remaining notes are on the crystal's structure and ground state.", "DFT often gives a metal weak moments that the real one lacks, so this one's may not be real."]}, "run_times": {"this_property": ["r²SCAN single point with independent-particle optics (18 atoms, 175 k-points, 275 empty bands, spin-polarised): 2.3 h on 16 vCPUs (AMD EPYC)."]}}